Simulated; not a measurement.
{"formula": "PaSnN", "space_group": "P4/nmm", "property": "band gap", "method": {"name": "HSE06, without phonons or spin–orbit coupling", "program": "dft", "known_error": "In our tests HSE06 left no gap in two magnets that are measured to have one of about 1 eV or more."}, "notes": ["The calculation keeps the crystal's symmetry, so it could miss a gap that needs orbitals or charges to order, or atoms to pair.", "The remaining notes are on the crystal's structure and ground state.", "Few compounds of Pa have been made, so a missing competing phase is likelier than usual.", "A partly filled 5f shell has several states in r²SCAN, and a calculation can end in one that is up to 0.1 eV per atom above the lowest, with another gap and another ranking of the magnetic orders. In our tests, r²SCAN's volumes for metals with moments on uranium, plutonium or americium ran from 6% too small to 15% too large.", "The ground state's moments on protactinium are the spins alone, without the orbital moments that spin–orbit coupling brings. The real moments on protactinium, and their order, may be quite different, and in many such metals they vanish.", "DFT can miss strong correlation in the 5f bands of protactinium, so the real states at the Fermi level may be quite different.", "r²SCAN can give a metal moments that are too large, or that the real one lacks, and can choose the wrong order."], "values": {"band_gap_eV": 0.0, "sizes_of_the_largest_moments_within_atomic_spheres_μB": {"Pa": 0.36}}, "structure": {"origin_choice": 2, "cell": {"a": 3.955, "c": 7.805}, "sites": [["Pa", "2c", 0.25, 0.25, 0.1476], ["Sn", "2c", 0.25, 0.25, 0.5829], ["N", "2a", 0.75, 0.25, 0]], "relaxed_in": "r²SCAN", "starting_structure": "a guess, made by putting other elements into another crystal's structure, and relaxing or resizing it with learned potentials"}, "ground_state": {"method": "r²SCAN", "program": "dft", "energy_above_hull_meV_per_atom": 3, "band_gap_eV": 0.0, "band_gap_with_spin_orbit_eV": 0.0, "magnetic_order": "ferromagnetic"}, "notes_on_the_results": {"notes": ["Neither spin has a gap at the Fermi level in HSE06."]}, "run_times": {"this_property": ["HSE06 single point with band energies, 2 runs (6 atoms, 128 k-points, spin-polarised): 3.7 min (bands at 6 k-points) and 3.7 min (bands at 7 k-points) on 16 vCPUs (Intel Xeon).", "PBEsol+U single point, 3 runs (6 atoms, 18 k-points, spin-polarised): 9 to 13 s each on 4 vCPUs (Intel Xeon), summing to 31 s.", "PBEsol+U search for the lowest filling of the orbitals (6 atoms, 18 k-points, spin-polarised, light settings): 8 s on 4 vCPUs (Intel Xeon).", "Together these used 2.0 vCPU-hours."]}}